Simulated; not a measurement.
{"formula": "RhPt", "space_group": "I4_1/amd", "property": "relaxed structure and formation energy", "method": {"name": "r²SCAN", "program": "dft", "known_error": "On alloys and other crystals with few anions or none in our tests, it missed measured formation enthalpies by 0.05 eV per atom and volumes by 1.5% on average. Its competing phases and elements may have used any of our builds. Put on one zero, their energies agreed within 0.13 meV per atom in nine of ten, but about one magnetic run in fifty ended in another state."}, "notes": ["A learned potential took the relaxation's first steps, and DFT finished it. No distortion of lower symmetry was looked for, except any that an order of spins or orbitals brings, so the crystal may be unstable against one.", "The values with spin–orbit coupling rest on a further run, with no atom moved. All the others leave it out.", "The hull is built from a list of measured and predicted phases of these elements, in the same method. Most of those were relaxed by a learned potential and then loosely by DFT, which in a few left the potential's cell as it was.", "In our tests the cohesive energies of 22 transition metals missed by 0.4 eV per atom on average, and a compound carries its elements' errors in proportion.", "The states at the Fermi level are averaged over about 0.1 eV.", "The formation energy is relative to fcc Rh and fcc Pt."], "values": {"formation_energy_eV_per_atom": -0.029, "energy_above_hull_meV_per_atom": 0, "cohesive_energy_eV_per_atom": 5.59, "band_gap_eV": 0.0, "states_at_fermi_level_per_eV_per_atom": 1.57, "unenhanced_sommerfeld_coefficient_mJ_per_K2_per_mol_of_atoms": 3.7, "density_g_per_cm3": 17.07, "volume_Å3_per_atom": 14.5, "magnetic_order": "none", "list_of_orders": [{"order": "parallel spins (0.2 μB on Rh)", "energy_meV_per_magnetic_atom": -0.8}, {"order": "no moments", "energy_meV_per_magnetic_atom": 0}], "formation_energy_with_spin_orbit_eV_per_atom": -0.036, "band_gap_with_spin_orbit_eV": 0.0, "states_at_fermi_level_with_spin_orbit_per_eV_per_atom": 1.49, "dimensions_of_bonding": 3, "is_polar": false, "nearest_neighbours_Å": {"Rh–Pt": 2.73}, "neighbours": {"Rh": "8 Pt (4 at 2.73 and 4 at 2.74 Å) and 4 Rh at 2.74 Å [cuboctahedron]", "Pt": "8 Rh (4 at 2.73 and 4 at 2.74 Å) and 4 Pt at 2.74 Å [cuboctahedron]"}, "lowest_mixture_of_other_formulas": [{"formula": "RhPt2", "space_group": "Immm", "share_of_atoms": 0.577, "formation_energy_eV_per_atom": -0.028, "structure_is_from": "Alexandria"}, {"formula": "Rh8Pt3", "space_group": "C2/m", "share_of_atoms": 0.423, "formation_energy_eV_per_atom": -0.024, "structure_is_by_analogy": true}], "energy_above_that_mixture_meV_per_atom": -3}, "structure": {"origin_choice": 2, "cell": {"a": 3.867, "c": 7.756}, "sites": [["Rh", "4a", 0, 0.75, 0.125], ["Pt", "4b", 0, 0.25, 0.375]], "relaxed_in": "r²SCAN", "before_relaxation": {"source": "a calculated one from the Open Quantum Materials Database", "space_group": "I4_1/amd", "origin_choice": 2, "cell": {"a": 3.892, "c": 7.802}, "sites": [["Rh", "4a", 0, 0.75, 0.125], ["Pt", "4b", 0, 0.25, 0.375]]}}, "notes_on_the_results": {"notes": ["Another structure of this formula, one built by analogy with a form of CoPt, in space group P4/mmm, lies 10 meV per atom above the crystal.", "The relaxed crystal is itself among the listed phases, one from Alexandria.", "This is the lowest state found from nine collinear starts. The list's distances and energies, per Rh, are from rougher runs with fewer k-points, on the structure relaxed from parallel spins. The differences below zero are too small for those runs to tell, and the lowest had no final run."]}, "run_times": {"relaxation_and_ground_state": ["The learned potential PET-MAD, first guess at the structure, which DFT may not use (4 atoms): 12 s on 4 vCPUs (AMD EPYC).", "r²SCAN single point, 14 runs: from 5 s (4 atoms, 10×10×10 k-mesh, light settings) to 66 s (8 atoms, 400 k-points, spin-polarised, light settings) on 4 vCPUs (Intel Xeon), summing to 3.1 min.", "r²SCAN single point, 3 runs (8 atoms, spin-polarised, light settings): from 7 s (500 k-points) to 13 s (432 k-points) on 16 vCPUs, summing to 33 s.", "r²SCAN relaxation (4 atoms, 800 k-points, 4 steps): 7 s on 4 vCPUs (Intel Xeon).", "r²SCAN relaxation, 3 runs (4 atoms, 3,456 k-points): from 8 s (5 steps) to 24 s (spin-polarised, 4 steps) on 16 vCPUs, summing to 42 s.", "r²SCAN single point with band energies (4 atoms, 800 k-points, bands at 301 k-points): 8 s on 4 vCPUs (Intel Xeon).", "r²SCAN single point with density of states (4 atoms, 15×15×15 k-mesh): 23 s on 4 vCPUs (Intel Xeon).", "r²SCAN+SOC single point with density of states (4 atoms, 15×15×15 k-mesh): 36 s on 16 vCPUs (Intel Xeon).", "Together these used 46 vCPU-minutes."]}}